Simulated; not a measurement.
{"formula": "Sc9Al3N2", "space_group": "P-3m1", "property": "phonon-limited electrical resistivity", "method": {"name": "An attempt at harmonic phonons and their coupling to the electrons by linear response in r²SCAN, without spin–orbit coupling, and then at the Boltzmann equation, whose result our own script scales to the converged plasma energy", "program": "dft", "known_error": "In our tests it gave 0.35 to 1.6 times the measured resistivities of 37 compounds, and typically 0.85 times."}, "notes": ["The DFT code relaxed the crystal again in r²SCAN, where its volume is the same. Linear response gave its harmonic phonons and their coupling to the electrons, on a mesh that stands for a supercell 13 Å wide. The electrons' smearing of 0.4 eV, with which the phonons were calculated, can hide a weak charge-density wave. For the sums over the Fermi surface, the phonons and their coupling were interpolated onto a much denser mesh.", "Spin fluctuations are left out, and if they are strong here they would add to the resistivity."], "caution": "Some of these results are doubtful; see the notes after them.", "values": {"resistivity_300K_microohm_cm": null}, "structure": {"cell": {"a": 6.252, "c": 7.669}, "sites": [["Sc", "3e", 0.5, 0, 0], ["Sc", "6i", 0.1693, 0.8307, 0.3297], ["Al", "1a", 0, 0, 0], ["Al", "2d", "1/3", "2/3", 0.6642], ["N", "2d", "1/3", "2/3", 0.1638]], "relaxed_in": "r²SCAN", "starting_structure": "a calculated one from the Alexandria database"}, "ground_state": {"method": "r²SCAN", "program": "dft", "energy_above_hull_meV_per_atom": 35, "magnetic_order": "ferromagnetic", "kind_of_order_is_decided_in_this_method": false}, "notes_on_the_results": {"notes": ["No value is given. The ground state has moments, which a run in PBEsol didn't keep, and this calculation is of the crystal without them.", "The run's numbers follow all the same. They may be far off.", "By the Boltzmann equation, phonons give a perfect crystal 76.7 μΩ cm at 300 K, as the inverse of its mean conductivity. It is 69.2 in the plane of a and b, and 98.0 along c.", "Carriers, in r²SCAN: a plasma energy of 2.42 eV, 0.91 states per eV per atom at the Fermi level, and a root mean square speed of 0.21 × 10⁶ m/s. The plasma energy is a root mean square over directions. It is 2.55 in the plane of a and b, and 2.13 along c. The density of states is averaged over much less than 0.1 eV, and a mean over that range differs from it.", "Scattering: λ = 0.41, and λ_tr = 0.41 with each collision counted by how much it turns the current. Half of λ_tr comes from phonons under 25.5 meV. The lifetime, by Drude's formula, is 10.9 fs.", "In μΩ cm, the resistivity is 1207 λ_tr over the square of the plasma energy in eV, times 0.90 for how fully 300 K excites the phonons, and times 1.01 for the rest: the current favours the states that scatter least, and the bands change within kT of the Fermi level. With only the temperature and the phonons' excitation changed, as in Ziman's formula, it rises by 0.400% per K at 300 K, and falls to 7.75 μΩ cm at 77 K, where that formula errs high. Half of the resistivity at 77 K comes from phonons under 20.8 meV.", "The mean free path, weighted by the current, is 2.73 nm. That is so short that a real crystal's resistivity would begin to saturate, below this value. A square wire 8 nm wide along a, the best of three directions at right angles, would have 87.3 μΩ cm, if its walls scatter every electron diffusely. Wires in other directions may differ: in our two tests on cubic metals, they gave up to 7% more in NiAl, and about twice as much in ReO₃.", "By Drude's formula, the resistivity is scaled from the plasma energy on the Fermi surface's mesh to the converged one. The mean free path isn't scaled, and its change with the mesh isn't given. With an eighth of the points on the mesh for the Fermi surface, the resistivity comes out within 1%, and the wire's differs by 1%. The full mesh's density of states is within 3% of the converged one. The phonons' own mesh wasn't refined. The phonons were calculated directly at none of the wavevectors that would double the primitive cell, so an instability there could be missed.", "The remaining notes are on the crystal's structure and ground state.", "The magnetic order is undecided, since the lowest states are too close to rank with confidence. DFT often gives a metal weak moments that the real one lacks, so this one's may not be real."]}, "run_times": {"this_property": ["r²SCAN single point (14 atoms, 36 k-points): 7 s on 4 vCPUs (AMD EPYC).", "r²SCAN single point (14 atoms, 448 k-points): 7 s on 16 vCPUs (AMD EPYC).", "r²SCAN relaxation (14 atoms, 144 k-points, 4 steps): 8 s on 16 vCPUs (AMD EPYC).", "r²SCAN DFPT electron–phonon coupling with its ground state, Boltzmann resistivity and Eliashberg equations (14 atoms, 243 k-points, 9-point q-mesh, 1,944-point fine k- and q-mesh): 16 min on 60 vCPUs (AMD EPYC).", "Together these used 16 vCPU-hours."]}}